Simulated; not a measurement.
{"formula": "C10H8Cl2I2N2Pt", "space_group": "C2/c", "property": "effective masses", "method": {"name": "r²SCAN+rVV10 without spin–orbit coupling or phonons, as the bare bands' conductivity masses, averaged over each edge's carriers at 300 K", "program": "The DFT code and BoltzTraP2 26.3.1"}, "notes": ["A carrier's mass is the harmonic mean over directions.", "The distance to the next band is the least at one k-point, among the states within 0.1 eV of the edge.", "A density-of-states mass gives the effective density of states at 300 K, and can lie under the conductivity mass where a band isn't parabolic.", "Spin–orbit coupling on its heavy atoms can change the masses markedly.", "Values are capped at 50 mₑ. A heavier mass is only rough, and the interpolation's noise can make it far too light.", "Coordinates of k are in the reciprocal axes of the conventional cell.", "The remaining notes are on the crystal's structure and ground state.", "In a crystal of molecules, the gap in r²SCAN+rVV10 was typically 35 to 45% narrower than by G₀W₀ in our tests.", "With spin–orbit coupling a gap in r²SCAN+rVV10 is usually too narrow, so it needn't be nearer the real one than the gap without."], "structure": {"cell": {"a": 25.175, "b": 4.149, "c": 16.248, "beta": 126.17}, "sites": [["N", "8f", 0.0685, 0.0933, 0.1489], ["H", "8f", 0.0039, 0.3892, 0.152], ["H", "8f", 0.0823, 0.497, 0.3397], ["H", "8f", 0.1392, 0.1859, 0.656], ["H", "8f", 0.1931, 0.2485, 0.4369], ["Pt", "4a", 0, 0, 0], ["C", "8f", 0.0526, 0.2844, 0.1984], ["C", "8f", 0.0964, 0.3431, 0.3017], ["C", "8f", 0.1291, 0.0369, 0.6999], ["C", "8f", 0.1586, 0.2065, 0.3557], ["C", "8f", 0.1753, 0.0188, 0.3034], ["I", "8f", 0.2295, 0.3296, 0.1193], ["Cl", "8f", 0.0748, 0.1185, 0.9662]], "relaxed_in": "r²SCAN+rVV10", "starting_structure": "a measured one from the Crystallography Open Database"}, "values": {"electron_mass_mₑ": 8.1, "electron_masses_by_direction_mₑ": {"at 16° from the normal to the ab plane": 5.2, "at 16° from a": 11, "along b": 11}, "electron_density_of_states_mass_mₑ": 8.3, "effective_density_of_conduction_states_at_300_K_per_cm3": 6e+20, "conduction_bottom_at": "near k = (1, 0.4, 0)", "distance_to_the_next_conduction_band_eV": 0.0, "hole_mass_mₑ": 21, "hole_masses_by_direction_mₑ": {"along b": 7.4, "at 15° from a": "over 50", "at 15° from the normal to the ab plane": "over 50"}, "hole_density_of_states_mass_mₑ": 13, "effective_density_of_valence_states_at_300_K_per_cm3": 1.1e+21, "valence_top_at": "zone-boundary point k = (1, 0, 0)", "distance_to_the_next_valence_band_eV": 0.0}, "ground_state": {"method": "r²SCAN+rVV10", "program": "dft", "energy_above_hull_meV_per_atom": 302, "magnetic_order": "none"}, "notes_on_the_results": {"notes": ["Holes, whose edge lies at the zone-boundary point k = (1, 0, 0): 7.42 mₑ along b, 190 at 15° from a and 1000 at 15° from the normal to the ab plane, with a harmonic mean of 21.3. Their density-of-states mass, with all bands and valleys, is 12.6 mₑ. At the edge's own wavevector, the next band lies 0.01 eV lower. Among the states within 0.1 eV of the edge, that vertical distance falls to zero."], "on_the_method": {"known_error": "We have no test on crystals of molecules or on bands as narrow as its electrons' and holes', whose masses depend strongly on the functional, and whose real carriers often hop as small polarons."}}, "run_times": {"this_property": ["r²SCAN+rVV10 single point with band energies, 7 runs (50 atoms, 24 k-points): from 11 s (bands at 28 k-points) to 2.3 min (bands at 320 k-points) on 16 vCPUs, summing to 4.9 min.", "BoltzTraP2, band interpolation and Boltzmann transport (50 atoms, 9 bands, 459 irreducible k-points): 9 s on 4 vCPUs (Intel Xeon).", "Together these used 79 vCPU-minutes."]}}